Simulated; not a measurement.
{"formula": "YPd5Sn2", "space_group": "Immm", "property": "plasma frequency and Fermi velocity", "method": {"name": "r²SCAN", "program": "The DFT code and BoltzTraP2 26.3.1", "known_error": "In our tests on 28 metals, its plasma frequencies missed the measured ones by 13% in the median and were mostly too high, most of all in the magnets Fe and FeSn, at 1.7 and 2.6 times the measured."}, "notes": ["BoltzTraP2 interpolated the bands from 249 irreducible k-points. The sums over the Fermi surface are at 300 K, without spin–orbit coupling. The plasma frequency is Drude's, unscreened. All electrons are taken to have one mean free path λ, which isn't calculated. Correlations that make electrons heavier are left out."], "structure": {"cell": {"a": 4.203, "b": 5.697, "c": 12.644}, "sites": [["Y", "2a", 0, 0, 0], ["Pd", "2d", 0.5, 0, 0.5], ["Pd", "8l", 0, 0.2412, 0.3859], ["Sn", "4j", 0.5, 0, 0.2867]], "relaxed_in": "r²SCAN", "starting_structure": "a calculated one from the Alexandria database"}, "values": {"plasma_frequency_eV": 4.15, "rms_fermi_velocity_1e5_m_per_s": 5.59, "resistivity_times_mean_free_path_1e-16_ohm_m2": 17.6, "lowest_plasma_frequency_eV": 2.91, "highest_plasma_frequency_eV": 5.09, "resistivity_times_mean_free_path_along_best_axis_1e-16_ohm_m2": 11.5, "resistivity_times_mean_free_path_along_worst_axis_1e-16_ohm_m2": 29.4}, "ground_state": {"method": "r²SCAN", "program": "dft", "energy_above_hull_meV_per_atom": 54, "magnetic_order": "none"}, "notes_on_the_results": {"notes": ["The plasma frequency is 5.09 eV along a, 4.16 along c and 2.91 along b, with a root mean square of 4.15. On their own k-mesh, these sums have 0.40 states per eV and atom at the Fermi level.", "The resistivity times λ is 11.5 × 10⁻¹⁶ Ω m² along a, 20.2 along c and 29.4 along b, with a harmonic mean of 17.6."]}, "run_times": {"this_property": ["r²SCAN single point with band energies (8 atoms, 320 k-points, bands at 93 k-points): 20 s on 4 vCPUs (Intel Xeon).", "r²SCAN single point with band energies, 2 runs (8 atoms, 320 k-points): 9 s (bands at 320 k-points) and 15 s (bands at 249 k-points) on 16 vCPUs.", "BoltzTraP2, band interpolation and Boltzmann transport, 2 runs (8 atoms, 5 bands): 6 s (249 irreducible k-points) and 7 s (93 irreducible k-points) on 4 vCPUs (Intel Xeon).", "Together these used 8.6 vCPU-minutes."]}}